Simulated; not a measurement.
{"formula": "Ag2Hg2US6", "space_group": "C2/m", "property": "band gap", "method": {"name": "HSE06, without phonons or spin–orbit coupling, but for the values that name the coupling", "program": "dft", "known_error": "In our three tests on gaps that end in an empty f level, HSE06 without spin–orbit coupling lay 0 to 1.1 eV above the measured optical gap."}, "notes": ["The change that spin–orbit coupling makes to the gap is from HSE06 made self-consistent with it.", "Coordinates of k are in the reciprocal axes of the conventional cell."], "caution": "The crystal's structure or ground state is in some doubt; see the notes after the results.", "structure": {"cell": {"a": 6.947, "b": 11.141, "c": 6.749, "beta": 102.51}, "sites": [["Ag", "4g", 0, 0.3183, 0], ["Hg", "4h", 0, 0.1564, 0.5], ["U", "2a", 0, 0, 0], ["S", "4i", 0.2817, 0, 0.8254], ["S", "8j", 0.1973, 0.1628, 0.2517]], "relaxed_in": "r²SCAN+rVV10", "starting_structure": "a calculated one from the Alexandria database"}, "values": {"band_gap_eV": 1.2, "gap_type": "direct", "valence_top_at": "zone-boundary point k = (0, 1, 0)", "conduction_bottom_at": "zone-boundary point k = (0, 1, 0)", "least_direct_gap_eV": 1.2, "band_gap_with_spin_orbit_eV": 0.95, "gap_type_with_spin_orbit": "indirect, but nearly direct", "least_direct_gap_with_spin_orbit_eV": 0.97}, "ground_state": {"method": "r²SCAN+rVV10", "program": "dft", "energy_above_hull_meV_per_atom": 93, "band_gap_eV": 0.18, "band_gap_with_spin_orbit_eV": 0.0, "magnetic_order": "none"}, "notes_on_the_results": {"notes": ["The conduction bands are as low at Γ, to within 0.01 eV.", "The remaining notes are on the crystal's structure and ground state.", "The crystal's relaxation moved far from the starting structure.", "Spin–orbit coupling takes the ground state's density of states at the Fermi level from 0.00 to 0.39 per eV per atom."]}, "run_times": {"this_property": ["HSE06 single point with band energies, 3 runs (11 atoms): from 2.2 min (3×3×3 k-mesh, bands at 8 k-points) to 4.2 min (4×4×4 k-mesh, bands at 3 k-points) on 16 vCPUs (Intel Xeon), summing to 9.0 min.", "HSE06+SOC single point (11 atoms, 36 k-points): 8.6 min on 16 vCPUs (AMD EPYC).", "HSE06+SOC single point with band energies (11 atoms, 36 k-points, bands at 5 k-points): 7.2 min on 32 vCPUs (Intel Xeon).", "Together these used 8.5 vCPU-hours."]}}